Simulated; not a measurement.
{"formula": "TlAgSeCl6", "space_group": "P312", "property": "effective masses", "method": {"name": "r²SCAN+rVV10 without spin–orbit coupling or phonons, as the bare bands' conductivity masses, averaged over each edge's carriers at 300 K", "program": "Our DFT code and BoltzTraP2 26.3.1", "known_error": "Without spin–orbit coupling, masses in compounds of Tl, Pb, Bi, Po or At can be far off, and in our tests on two lead chalcogenides were about four times the measured ones or more."}, "notes": ["A carrier's mass is the harmonic mean over directions.", "The distance to the next band is the least at one k-point, among the states within 0.1 eV of the edge.", "Spin–orbit coupling on its heavy atoms can change the masses markedly.", "Coordinates of k are in the reciprocal axes of the conventional cell.", "The remaining notes are on the crystal's structure and ground state.", "r²SCAN+rVV10 puts Cu's and Ag's filled d levels too high, so such a compound's gap is typically 1 to 2 eV too narrow, and can close.", "With spin–orbit coupling a gap in r²SCAN+rVV10 is usually too narrow, so it needn't be nearer the real one than the gap without."], "caution": "Some of these results are doubtful; see the notes after them.", "structure": {"cell": {"a": 6.773, "c": 6.506}, "sites": [["Tl", "1a", 0, 0, 0], ["Ag", "1d", "1/3", "2/3", 0.5], ["Se", "1f", "2/3", "1/3", 0.5], ["Cl", "6l", 0.3842, 0.0333, 0.7164]], "relaxed_in": "r²SCAN+rVV10", "starting_structure": "a calculated one from the Alexandria database"}, "values": {"electron_mass_mₑ": 1.3, "electron_masses_by_direction_mₑ": {"in the ab plane": 1.6, "along c": 0.94}, "electron_density_of_states_mass_mₑ": 5.0, "effective_density_of_conduction_states_at_300_K_per_cm3": 2.8e+20, "conduction_bottom_at": "near k = (0.11, 0.11, 0.39)", "distance_to_the_next_conduction_band_eV": 0.0, "hole_mass_mₑ": 2.3, "hole_masses_by_direction_mₑ": {"in the ab plane": 2.8, "along c": 1.7}, "hole_density_of_states_mass_mₑ": 3.4, "effective_density_of_valence_states_at_300_K_per_cm3": 1.6e+20, "valence_top_at": "near k = (0.67, −0.33, 0.14)", "distance_to_the_next_valence_band_eV": 0.2}, "ground_state": {"method": "r²SCAN+rVV10", "program": "our DFT code", "energy_above_hull_meV_per_atom": 76, "magnetic_order": "none"}, "repeats": [{"of": "a calculation of effective masses", "report": ["Carrier masses, on the structure that our DFT code relaxed, by BoltzTraP2 on VASP's bands in r²SCAN+rVV10 without spin–orbit coupling, whose gap is 1.81 eV. They are averaged over the carriers in all of a band edge's valleys at 300 K, with one relaxation time. Below, k is in the reciprocal axes of the conventional cell.", "Electrons, whose edge lies at a point near k = (0.11, 0.11, 0.39): 1.55 mₑ in the ab plane and 0.94 along c, with a harmonic mean of 1.28. Their density-of-states mass, with all bands and valleys, is 5.05 mₑ. At the edge's own wavevector, the next band lies 0.30 eV higher. Among the states within 0.1 eV of the edge, that vertical distance falls to zero.", "Holes, whose edge lies at a point near k = (0.67, −0.33, 0.14): 2.80 mₑ in the ab plane and 1.69 along c, with a harmonic mean of 2.30. Their density-of-states mass, with all bands and valleys, is 3.40 mₑ. At the edge's own wavevector, the next band lies 0.37 eV lower. Among the states within 0.1 eV of the edge, that vertical distance falls to about 0.19 eV.", "Each run chooses its own uniform k-mesh, which here has 252 points, so part of any difference from another run may be the mesh's."], "run_times": {"this_calculation": ["BoltzTraP2, band interpolation and Boltzmann transport (9 atoms, 6 bands, 487 irreducible k-points): 38 s on 4 vCPUs (AMD EPYC)."]}}], "notes_on_the_results": {"notes": ["HSE06 puts the valence top at Γ, so the holes' masses may differ from these."]}, "run_times": {"this_property": ["Our DFT code, r²SCAN+rVV10 single point with band energies, 3 runs (9 atoms, 4×4×4 k-mesh): from 16 s (bands at 1 k-point) to 28 s (bands at 37 k-points) on 4 vCPUs (Intel Xeon), summing to 62 s.", "Our DFT code, r²SCAN+rVV10 single point with band energies, 4 runs (9 atoms, 4×4×4 k-mesh): from 20 s (bands at 252 k-points) to 42 s (bands at 320 k-points) on 16 vCPUs (Intel Xeon), summing to 1.8 min.", "BoltzTraP2, band interpolation and Boltzmann transport (9 atoms, 6 bands, 487 irreducible k-points): 33 s on 4 vCPUs (AMD EPYC).", "Together these used 36 vCPU-minutes."]}}